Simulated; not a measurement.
{"formula": "YPO4", "space_group": "I4_1/amd", "property": "relaxed structure and ground state", "method": {"name": "rev-vdW-DF2", "program": "VASP 6.6.1", "in_general": "The crystal is relaxed with density functional theory in VASP, a plane-wave PAW code, using rev-vdW-DF2, a nonlocal van der Waals functional, with spin. DFT starts from a learned potential's guess (PET-MAD or PET-OMat) where that lies near the starting structure, and from the starting structure too where the guess goes far. A few collinear magnetic orders are tried wherever a moment survives, and the relaxation keeps the starting symmetry unless such an order lowers it. All this is at 0 K, for perfectly ordered crystals, without zero-point energy, spin–orbit coupling or a Hubbard U. VASP gives the energies, forces and stresses, and our own optimiser moves the atoms and the cell, with the stress corrected for the finite cutoff."}, "values": {"volume_Å3_per_atom": 12.03, "density_g_per_cm3": 4.23, "formation_energy_eV_per_atom": -3.179, "band_gap_eV": 5.94, "least_direct_gap_eV": 6.02, "magnetic_order": "none"}, "structure": {"origin_choice": 2, "cell": {"a": 6.911, "c": 6.047}, "sites": [["Y", "4a", 0, 0.75, 0.125], ["P", "4b", 0, 0.25, 0.375], ["O", "16h", 0, 0.0746, 0.2146]], "relaxed_in": "rev-vdW-DF2", "starting_structure": "a measured one from the Crystallography Open Database", "before_relaxation": {"space_group": "I4_1/amd", "origin_choice": 2, "cell": {"a": 6.882, "c": 6.018}, "sites": [["Y", "4a", 0, 0.75, 0.125], ["P", "4b", 0, 0.25, 0.375], ["O", "16h", 0, 0.0749, 0.2147]]}}, "measured": ["Measured at an unlisted temperature: a = 6.882 Å and c = 6.018 Å (Milligan et al., Inorganica Chimica Acta 60, 39, 1982; COD 1530427). The relaxed volume is 1.3% larger. In the measured cell, the relaxed fractional coordinates put every atom within 0.01 Å of its measured place."], "notes_on_the_results": {"notes": ["Relaxed YPO₄: space group I4_1/amd, 12 atoms in the primitive cell, 12.03 Å³ per atom, 4.23 g/cm³", "Neighbours: Y has 8 O (4 at 2.31 and 4 at 2.38 Å) [distorted YO₈ triangular dodecahedron]. P has 4 O at 1.55 Å. O has 1 P at 1.55 Å and 2 Y at 2.31 and 2.38 Å. The shortest Y–Y distance is 3.77 Å.", "Formation energy: −3.179 eV per atom, from hcp Y (space group P6_3/mmc), black P (space group Cmce; measured enthalpies usually start from red P or else from white P, which lies higher) and O₂ molecules.", "Magnetism: no moments survive from a start with parallel spins.", "Band gap (rev-vdW-DF2): 5.94 eV, indirect, from Γ to a point near k = (0.36, 0.36, 0). The least direct gap is 6.02 eV, at Γ. Here k is in the reciprocal axes of the conventional cell."]}, "run_times": {"this_calculation": ["VASP, rev-vdW-DF2 single point, 2 runs (12 atoms): 60 s (32 k-points, spin-polarised, light settings) and 65 s (144 k-points) on 16 vCPUs (AMD EPYC).", "The learned potential PET-OMat, finite-difference Hessian to precondition DFT's relaxation (12 atoms): 11 s on 4 vCPUs (AMD EPYC).", "VASP, rev-vdW-DF2 relaxation (12 atoms, 32 k-points, 3 steps): 81 s on 16 vCPUs (AMD EPYC).", "VASP, rev-vdW-DF2 single point with band energies (12 atoms, 4×4×4 k-mesh, bands at 98 k-points): 89 s on 16 vCPUs (AMD EPYC).", "Together these used 79 vCPU-minutes."]}}